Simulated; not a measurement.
{"formula": "AgP15", "space_group": "P-1", "property": "surface energy and band edges", "of": {"face": "(0 0 1)", "termination": "P, with 2 P at 0.26 Å, 2 P at 0.80 Å, P at 1.09 Å and P at 1.48 Å beneath it as cut"}, "method": {"name": "r²SCAN+rVV10 on a slab, with HSE06 for the band edges that are marked so", "program": "dft", "known_error": "In our tests on ten faces, ionisation energies were on average 0.4 eV off in HSE06 and 0.8 in r²SCAN, and up to 1.1 and 1.7 too low (MgO), and seven faces' affinities 0.3 and 0.4 eV off on average, and up to 0.9 and 1.2; the surface energy is untested."}, "notes": ["Layers, chains or molecules can stay where the learned potential left them, with forces under the limit, so the outer atoms' moves are unsure.", "The cut breaks no bond between nearest neighbours.", "The slab is bare and stoichiometric. A learned potential (PET-OMat) chose its cut and starting positions, from which r²SCAN+rVV10 relaxed it, with its middle held. A reconstruction may have been missed.", "The remaining notes are on the crystal's structure and ground state.", "The gap in r²SCAN+rVV10 is typically 20 to 30% too narrow, by our tests."], "caution": "Some of these results are doubtful; see the notes after them.", "structure": {"cell": {"a": 6.986, "b": 8.995, "c": 11.19, "alpha": 100.17, "beta": 99.13, "gamma": 106.04}, "sites": [["Ag", "2i", 0.1678, 0.2753, 0.5006], ["P", "2i", 0.0398, 0.8372, 0.3475], ["P", "2i", 0.0568, 0.4526, 0.2275], ["P", "2i", 0.1099, 0.2362, 0.8538], ["P", "2i", 0.1206, 0.6518, 0.6434], ["P", "2i", 0.1682, 0.8271, 0.0722], ["P", "2i", 0.1813, 0.4949, 0.9027], ["P", "2i", 0.1966, 0.0772, 0.1479], ["P", "2i", 0.2447, 0.6856, 0.3464], ["P", "2i", 0.2684, 0.0797, 0.3506], ["P", "2i", 0.2797, 0.8825, 0.7758], ["P", "2i", 0.3668, 0.5487, 0.6286], ["P", "2i", 0.4112, 0.7758, 0.2101], ["P", "2i", 0.4591, 0.5674, 0.8263], ["P", "2i", 0.449, 0.9979, 0.651], ["P", "2i", 0.4857, 0.177, 0.095]], "relaxed_in": "r²SCAN+rVV10", "starting_structure": "a calculated one from the Materials Project", "slab": {"atoms": 96, "thickness_A": 32.2, "surface_cell": {"a": 6.99, "b": 9.0, "gamma": 106.0}}}, "values": {"surface_energy_J_per_m2": 0.21, "cleavage_energy_meV_per_A2": 25.8, "ionisation_energy_eV": 5.28, "electron_affinity_eV": 4.12, "ionisation_energy_hse06_eV": 5.51, "electron_affinity_hse06_eV": 3.86, "gap_at_face_eV": 1.16, "tensile_surface_stress_averaged_over_directions_N_per_m": 0.3, "outer_atoms_move_out_from_slab_middle_A": {"P": 0.03}}, "ground_state": {"method": "r²SCAN+rVV10", "program": "dft", "energy_above_hull_meV_per_atom": 6, "magnetic_order": "none"}, "notes_on_the_results": {"notes": ["Another cut of this face, which the learned potential puts about as low or lower, wasn't calculated to the end or failed a check."]}, "run_times": {"this_property": ["The learned potential PET-OMat, first guess at the structure, which DFT may not use (32 atoms): 14 s on 4 vCPUs (AMD EPYC).", "The learned potential PET-OMat, screening and relaxations of candidate slabs, 4 runs: from 15 s (at most 200 atoms) to 8.6 min (at most 128 atoms, 14 faces) on 16 vCPUs, summing to 14 min.", "r²SCAN+rVV10 relaxation in a fixed cell, 8 runs (cell with vacuum): from 40 s (64 atoms, 6 k-points, 7 steps) to 85 s (96 atoms, 4 k-points, 7 steps) on 16 vCPUs (AMD EPYC), summing to 7.8 min.", "r²SCAN+rVV10 relaxation in a fixed cell (64 atoms, 4 k-points, cell with vacuum, 6 steps): 4 s on one H100 GPU.", "r²SCAN+rVV10 single point, 13 runs (cell with vacuum): from 14 s (64 atoms, 2 k-points) to 38 s (96 atoms, 6 k-points) on 16 vCPUs (AMD EPYC), summing to 5.2 min.", "r²SCAN+rVV10 single point, 3 runs (32 atoms): from 33 s (3×3×3 k-mesh) to 49 s (24 k-points) on 4 vCPUs (Intel Xeon), summing to 1.9 min.", "r²SCAN+rVV10 single point with band energies, 6 runs: from 8 s (32 atoms, 18 k-points, bands at 1 k-point) to 90 s (96 atoms, 6 k-points, bands at 14 k-points, cell with vacuum) on 16 vCPUs (AMD EPYC), summing to 5.8 min.", "HSE06 single point with band energies (32 atoms, 18 k-points, bands at 4 k-points): 30 s on 32 vCPUs (AMD EPYC).", "HSE06 single point (64 atoms, 4 k-points, cell with vacuum): 24 min on 32 vCPUs (AMD EPYC).", "HSE06 single point, 3 runs (64 atoms, cell with vacuum): from 13 min (2 k-points) to 72 min (4 k-points) on 16 vCPUs (AMD EPYC), summing to 2.1 h.", "Together these used 55 vCPU-hours and 4 s of an H100.", "These runs were for 5 cuts of its faces together."]}}